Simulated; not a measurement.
{"material": "amorphous La₀.₇Ca₀.₃O₁.₃₅ on GaN", "family": "amorphous insulators on GaN and silicon carbide", "design": {"channel": "GaN", "host": "La", "guest": "Ca", "share": 0.3, "nitrogen": 0}, "what": "one cell of amorphous La₀.₇Ca₀.₃O₁.₃₅", "formula": "Ca12La28O54", "method": "Quenched from the melt with the learned potential PET-MAD, which also gave the vibrations, and relaxed with its cell in r²SCAN (our DFT code). The gap with vibrations is from one snapshot, so its difference from the gap at rest is noisy. A gap is at Γ. It passes over one filled level for every 20 anions, and up to as many empty ones that are spread over fewer than ten atoms. The optical permittivity is from r²SCAN in VASP.", "check_against_measurements": {"summary": "Barriers for holes were compared with 18 photoemission values from three groups, mostly of simple oxides on GaN. A change of insulator within one group's values was 0.63 eV off, against 1.03 eV for predicting no change, but among the metal oxides alone it was hardly better than predicting no change. Barriers for electrons failed the same check (1.6 eV off, no better than no change), and oxynitrides, the interface's own dipole and the other properties are unchecked.", "properties": {"barrier for holes": {"bar": "missed, with an error in a change of 0.63 eV, where 0.5 was allowed and predicting no change gives 1.03", "least_change_taken_as_resolved": "0.65 eV"}}, "failed": {"barrier for electrons": "an error in a change of 1.63 eV, against a bar of 0.50 and 1.60 for predicting no change"}}, "known_limit": "Against 12 measured cases on GaN and SiC, ten of this method's conduction edges were within about 0.8 eV, as often high as low. MgO's was about 3 eV too low, and that of an oxide of Al and Ti 1.5 eV too high. So a change in the barrier for electrons between insulators was no better than predicting none.", "caveats": ["By our own rule, a cell is partly crystallised if its cations' strongest Bragg peak is over half a perfect crystal's. Glassy ones have 0.15 to 0.4 of it, and some lie between.", "The hybrid's gaps of these glasses can miss those of real films by about 2 eV either way. Silica's is 9.9 eV against a measured 8.9 (Afanas'ev and Stesmans, 2000), and MgO's barriers on GaN are 2.3 eV for holes and 0.1 for electrons, against a measured 1.2 and 2.8 (Supardan and colleagues, 2019)."], "quench_ps": 13.8, "partly_crystallised": false, "density_g_cm3": 4.968, "optical_permittivity_zz": 3.779, "gap_ev": {"r2scan": 3.392, "hse06": 4.334, "dielectric_dependent_pbe0": 5.186, "dielectric_dependent_pbe0_with_vibrations": 4.96}, "cations": {"Ca": {"anions_around": 5.083, "median_bond_angstrom": 2.354}, "La": {"anions_around": 5.964, "median_bond_angstrom": 2.445}}, "largest_force_left_ev_angstrom": 0.041, "structure_from_learned_potential": {"lattice_angstrom": [[12.015, 0.0, 0.0], [0.0, 12.015, 0.0], [0.0, 0.0, 12.015]], "sites_fractional": [["La", 0.1755, 0.6694, 0.9919], ["Ca", 0.7195, 0.6684, 0.3839], ["O", 0.8179, 0.7085, 0.5548], ["Ca", 0.4554, 0.994, 0.0972], ["O", 0.4966, 0.3534, 0.5395], ["O", 0.0023, 0.3475, 0.8054], ["O", 0.8496, 0.1297, 0.8356], ["La", 0.1676, 0.2667, 0.7081], ["O", 0.31, 0.0926, 0.041], ["La", 0.6897, 0.5444, 0.677], ["O", 0.086, 0.7259, 0.3235], ["O", 0.3153, 0.3325, 0.8078], ["Ca", 0.4344, 0.8068, 0.8884], ["La", 0.8447, 0.2764, 0.6913], ["O", 0.5265, 0.6433, 0.9591], ["O", 0.5558, 0.8424, 0.0573], ["O", 0.3098, 0.8298, 0.05], ["O", 0.1211, 0.1245, 0.8224], ["O", 0.5439, 0.9284, 0.55], ["La", 0.6905, 0.7361, 0.9407], ["Ca", 0.9398, 0.7075, 0.7151], ["O", 0.499, 0.5175, 0.712], ["La", 0.1963, 0.9759, 0.9328], ["O", 0.1131, 0.9255, 0.5735], ["La", 0.9726, 0.8276, 0.4541], ["O", 0.341, 0.725, 0.54], ["La", 0.9328, 0.3616, 0.22], ["O", 0.8384, 0.7993, 0.2948], ["O", 0.5376, 0.9994, 0.2626], ["La", 0.6779, 0.3712, 0.4411], ["Ca", 0.226, 0.6469, 0.4175], ["La", 0.162, 0.074, 0.4655], ["La", 0.9173, 0.5066, 0.9298], ["La", 0.4501, 0.6932, 0.1447], ["O", 0.5732, 0.7502, 0.295], ["O", 0.295, 0.6804, 0.8368], ["O", 0.2838, 0.0034, 0.3307], ["La", 0.8804, 0.1323, 0.4227], ["O", 0.0189, 0.1706, 0.5903], ["O", 0.0775, 0.8685, 0.8169], ["La", 0.4052, 0.5208, 0.8783], ["La", 0.4374, 0.0252, 0.6735], ["La", 0.9428, 0.6621, 0.1988], ["O", 0.3269, 0.9227, 0.7859], ["O", 0.3152, 0.288, 0.208], ["O", 0.0517, 0.8071, 0.0877], ["Ca", 0.6748, 0.3022, 0.9581], ["O", 0.0606, 0.0591, 0.0662], ["O", 0.1387, 0.3004, 0.0615], ["O", 0.0415, 0.2283, 0.3139], ["O", 0.5486, 0.2991, 0.3162], ["O", 0.694, 0.3654, 0.7793], ["La", 0.5053, 0.3096, 0.7257], ["La", 0.7121, 0.8681, 0.6276], ["La", 0.9262, 0.9667, 0.1683], ["O", 0.6134, 0.1291, 0.0351], ["O", 0.5992, 0.8674, 0.8008], ["O", 0.0374, 0.9732, 0.3352], ["O", 0.8662, 0.5264, 0.3293], ["O", 0.032, 0.6426, 0.8687], ["Ca", 0.2134, 0.4451, 0.1847], ["La", 0.3787, 0.2985, 0.3911], ["La", 0.3401, 0.2745, 0.0097], ["La", 0.6955, 0.0223, 0.8924], ["La", 0.6425, 0.1628, 0.2259], ["O", 0.6205, 0.558, 0.4906], ["O", 0.7967, 0.9047, 0.0302], ["O", 0.7867, 0.0425, 0.2692], ["O", 0.2993, 0.1595, 0.5836], ["O", 0.841, 0.8707, 0.7773], ["O", 0.7999, 0.6218, 0.8109], ["O", 0.0506, 0.5269, 0.1085], ["O", 0.827, 0.4412, 0.5868], ["La", 0.1901, 0.8641, 0.2267], ["Ca", 0.4407, 0.5474, 0.5329], ["Ca", 0.9395, 0.5497, 0.4995], ["La", 0.9805, 0.0064, 0.7123], ["O", 0.7512, 0.2152, 0.5349], ["O", 0.0678, 0.6738, 0.5719], ["O", 0.8514, 0.3382, 0.0394], ["O", 0.8607, 0.9669, 0.5504], ["O", 0.3038, 0.4769, 0.3934], ["O", 0.8359, 0.6524, 0.0368], ["Ca", 0.9395, 0.8088, 0.9361], ["Ca", 0.1744, 0.1607, 0.1876], ["O", 0.3147, 0.5504, 0.0682], ["Ca", 0.6789, 0.8803, 0.2078], ["La", 0.2164, 0.7768, 0.6791], ["La", 0.9985, 0.217, 0.9568], ["La", 0.4477, 0.8744, 0.3917], ["O", 0.5599, 0.1255, 0.7722], ["O", 0.5022, 0.3582, 0.9428], ["O", 0.7922, 0.2761, 0.3059], ["O", 0.328, 0.7504, 0.2858]]}, "structure_after_r2scan": {"lattice_angstrom": [[11.92, 0.16, 0.144], [0.16, 12.333, 0.268], [0.144, 0.268, 11.91]], "sites_fractional": [["La", 0.1804, 0.6764, 0.9934], ["Ca", 0.72, 0.6673, 0.3842], ["O", 0.8156, 0.7037, 0.5537], ["Ca", 0.4545, 0.0005, 0.0964], ["O", 0.4898, 0.3593, 0.5422], ["O", 0.0014, 0.3423, 0.8005], ["O", 0.8457, 0.1221, 0.8334], ["La", 0.1617, 0.2635, 0.7027], ["O", 0.3087, 0.1036, 0.0401], ["La", 0.6924, 0.5372, 0.6767], ["O", 0.0844, 0.7251, 0.3244], ["O", 0.308, 0.3218, 0.8071], ["Ca", 0.4408, 0.8142, 0.8841], ["La", 0.8449, 0.2744, 0.6874], ["O", 0.5371, 0.6502, 0.957], ["O", 0.5587, 0.8525, 0.0492], ["O", 0.3134, 0.8368, 0.0497], ["O", 0.1167, 0.123, 0.8205], ["O", 0.5419, 0.9305, 0.5453], ["La", 0.7034, 0.7391, 0.9347], ["Ca", 0.9375, 0.6968, 0.7133], ["O", 0.4985, 0.5159, 0.7138], ["La", 0.2019, 0.983, 0.9316], ["O", 0.1112, 0.9233, 0.5744], ["La", 0.9724, 0.8269, 0.4549], ["O", 0.3436, 0.7256, 0.5407], ["La", 0.9416, 0.3572, 0.2147], ["O", 0.8398, 0.7978, 0.2953], ["O", 0.5355, 0.9952, 0.2601], ["La", 0.6786, 0.3715, 0.4339], ["Ca", 0.2232, 0.6505, 0.426], ["La", 0.1572, 0.0722, 0.4605], ["La", 0.9314, 0.5061, 0.9342], ["La", 0.4551, 0.7034, 0.1443], ["O", 0.5749, 0.7505, 0.2919], ["O", 0.3064, 0.6881, 0.8405], ["O", 0.2839, 0.9892, 0.335], ["La", 0.876, 0.1294, 0.4189], ["O", 0.0143, 0.1647, 0.5916], ["O", 0.0891, 0.8747, 0.8262], ["La", 0.4196, 0.5309, 0.889], ["La", 0.4364, 0.0354, 0.6621], ["La", 0.946, 0.6608, 0.2008], ["O", 0.3301, 0.927, 0.7764], ["O", 0.3008, 0.2942, 0.2135], ["O", 0.0541, 0.8054, 0.09], ["Ca", 0.6728, 0.3055, 0.963], ["O", 0.0625, 0.0555, 0.0685], ["O", 0.1049, 0.295, 0.0719], ["O", 0.0381, 0.2165, 0.3226], ["O", 0.5455, 0.2942, 0.3219], ["O", 0.6893, 0.3589, 0.7785], ["La", 0.5, 0.3106, 0.7322], ["La", 0.7112, 0.8667, 0.6256], ["La", 0.9242, 0.9598, 0.1666], ["O", 0.6171, 0.132, 0.0378], ["O", 0.6058, 0.8712, 0.7969], ["O", 0.037, 0.9707, 0.3332], ["O", 0.8699, 0.5235, 0.3287], ["O", 0.0426, 0.6443, 0.865], ["Ca", 0.225, 0.4629, 0.2052], ["La", 0.3724, 0.3027, 0.4016], ["La", 0.3246, 0.2827, 0.0101], ["La", 0.6877, 0.0237, 0.8939], ["La", 0.6365, 0.1576, 0.2315], ["O", 0.6208, 0.5538, 0.4884], ["O", 0.8001, 0.903, 0.0268], ["O", 0.7851, 0.0396, 0.2694], ["O", 0.2951, 0.1671, 0.5643], ["O", 0.8468, 0.8531, 0.7751], ["O", 0.8022, 0.6071, 0.8126], ["O", 0.0608, 0.5302, 0.1124], ["O", 0.8318, 0.4396, 0.5839], ["La", 0.1904, 0.8645, 0.2266], ["Ca", 0.4414, 0.5468, 0.5357], ["Ca", 0.9433, 0.5504, 0.4962], ["La", 0.9793, 0.002, 0.7129], ["O", 0.7501, 0.221, 0.5333], ["O", 0.0712, 0.6742, 0.5712], ["O", 0.8505, 0.3433, 0.0357], ["O", 0.8592, 0.9662, 0.5512], ["O", 0.2905, 0.4797, 0.3936], ["O", 0.8459, 0.653, 0.035], ["Ca", 0.9477, 0.809, 0.9352], ["Ca", 0.1668, 0.16, 0.1883], ["O", 0.3224, 0.561, 0.0742], ["Ca", 0.6779, 0.8817, 0.2029], ["La", 0.2185, 0.7801, 0.6835], ["La", 0.9876, 0.2104, 0.9546], ["La", 0.4439, 0.8666, 0.3943], ["O", 0.5509, 0.1233, 0.7706], ["O", 0.4944, 0.3574, 0.9482], ["O", 0.7914, 0.2732, 0.2974], ["O", 0.3282, 0.7483, 0.2872]]}, "run_times": ["r²SCAN and HSE06 on the channel's crystal in our DFT code (4 atoms): 11 s on 16 vCPUs (Intel Xeon).", "melt, quench and vibrations of the glass with PET-MAD, 6 runs (94 atoms): 1,163 to 2,725 s each on 4 vCPUs (AMD EPYC, Intel Xeon).", "r²SCAN relaxation of the glass in our DFT code, 6 runs (94 atoms): 136 to 873 s each on 16 vCPUs (AMD EPYC, Intel Xeon).", "levels of the glass in our DFT code, once with HSE06 and twice with dielectric-dependent PBE0, 6 runs (94 atoms): 455 to 808 s each on 16 vCPUs (AMD EPYC, Intel Xeon).", "melt and quench of the insulator on the channel with PET-MAD, 10 runs (278 atoms): 1,250 to 2,015 s each on 16 vCPUs (AMD EPYC).", "r²SCAN relaxation of the stack in our DFT code, 10 runs (368 atoms): 431 to 1,624 s each on 16 vCPUs (AMD EPYC, Intel Xeon)."]}